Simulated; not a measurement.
{"material": "amorphous HfTiO₄ on InAs", "family": "amorphous insulators on silicon, germanium and other cubic channels", "design": {"channel": "InAs", "host": "Ti", "guest": "Hf", "share": 0.5, "nitrogen": 0}, "what": "one periodic stack of amorphous HfTiO₄ and InAs(001), with two interfaces", "formula": "Hf25In48Ti25As40O112", "method": "A stack is periodic, with two abrupt interfaces on InAs(001), and has no native oxide, interlayer, hydrogen or fixed charge. Both of the channel's faces end in In. The insulator has just enough extra anions to take the electrons of the faces' cut bonds. The insulator was melted and quenched between the faces by the learned potential PET-MAD, with every mass set to 25 u, under restraints that keep the channel whole, its back bonds free of anions, the anions apart and the film unpolarised. Then r²SCAN relaxed it for up to about eight steps at one k-point, with the channel's inner planes held, and lined up the two sides by the potentials at their atoms. The insulator's edges are medians over 6 cells of the glass alone, which PET-MAD quenched and r²SCAN relaxed. They are from PBE0 with 1/ε∞ of exact exchange, in one snapshot of PET-MAD's zero-point and 300 K vibrations. The channel's edges are HSE06's at r²SCAN's lattice, with the valence edge raised as spin–orbit coupling raises r²SCAN's. The code is our DFT code, but for the channel's lattice and spin–orbit shift and the glass's ε∞, which are VASP's.", "check_against_measurements": {"summary": "This method failed its check, against internal photoemission from one group on 12 channels and photoemission from seven groups on silicon. Between channels, a change in the insulator's conduction edge over the channel's valence edge was 0.68 eV off (root mean square), where 0.5 was allowed and predicting no change gives 0.70. A change of insulator was 0.69 eV off for electrons, against 0.64, and 0.87 for holes, against 0.92. Without silica, both were about twice as far off as predicting no change. Against internal photoemission, the conduction edges of insulators other than silica lay 0.5 eV too low on silicon, on average, and 0.5 eV too high on germanium. Barriers for holes were 0.7 eV too high on average, and Al₂O₃'s and HfO₂'s on silicon 0.9 to 2.3 eV too high. Nine of the alloy channels weren't compared, SiGe among them. The channel's gap, which the barrier for electrons subtracts, is unchecked, as are the density, the permittivity and the bonds.", "properties": {}}, "caveats": ["The potential feels no long-range field, and it sets where the ions near the interface end up, and so the interface's dipole. Melting eight pairs again in r²SCAN moved their mean barriers by up to 0.7 eV, and the standard errors leave that out.", "A stack has a gap if r²SCAN gives it over 0.3 eV at its one k-point. The others are averaged in, and the mean is unsound if they are the majority.", "By our own rule, a cell is partly crystallised if its cations' strongest Bragg peak is over half a perfect crystal's. Glassy ones have 0.15 to 0.4 of it, and some lie between.", "The hybrid's gaps of these glasses can miss those of real films by about 2 eV either way. Silica's is 9.9 eV against a measured 8.9 (Afanas'ev and Stesmans, 2000)."], "this_stack": {"electron_barrier_ev": 2.601, "hole_barrier_ev": 2.29, "r2scan_gap_at_one_k_point_ev": 1.25}, "mean_of_all_stacks": {"electron_barrier_ev": 2.378, "hole_barrier_ev": 2.516, "percent_with_a_gap": 100.0}, "partly_crystallised": false, "strongest_bragg_peak_of_the_cations": 0.175, "mean_atom_of_the_channel_faces": {"bonds_to_insulator_anions": 2.375, "bonds_to_insulator_cations": 0.25, "bonds_along_the_face": 0.0, "share_with_under_four_bonds": 0.0}, "largest_force_left_ev_angstrom": 0.122, "quench_ps": 13.8, "structure_from_learned_potential": {"lattice_angstrom": [[12.219, 0.0, 0.0], [0.0, 12.219, 0.0], [0.0, 0.0, 32.307]], "sites_fractional": [["In", 0.9937, 0.9866, 0.4713], ["In", 0.232, 0.2218, 0.4896], ["In", 0.028, 0.523, 0.4807], ["In", 0.2483, 0.7462, 0.4654], ["In", 0.4607, 0.9746, 0.4652], ["In", 0.774, 0.2858, 0.4802], ["In", 0.5114, 0.5078, 0.4677], ["In", 0.7448, 0.7549, 0.467], ["As", 0.1334, 0.3704, 0.4348], ["As", 0.3614, 0.1342, 0.4277], ["As", 0.1209, 0.8742, 0.4225], ["As", 0.3737, 0.6185, 0.4222], ["As", 0.6327, 0.3718, 0.4261], ["As", 0.8755, 0.134, 0.4294], ["As", 0.6165, 0.8791, 0.4224], ["As", 0.8822, 0.6232, 0.4294], ["In", 0.0031, 0.2537, 0.3816], ["In", 0.2495, 0.003, 0.3776], ["In", 0.9948, 0.747, 0.3775], ["In", 0.245, 0.49, 0.3791], ["In", 0.4998, 0.2489, 0.3793], ["In", 0.7547, 0.0083, 0.3797], ["In", 0.4976, 0.7476, 0.3764], ["In", 0.7545, 0.5006, 0.3791], ["As", 0.125, 0.125, 0.3309], ["As", 0.375, 0.375, 0.3309], ["As", 0.125, 0.625, 0.3309], ["As", 0.375, 0.875, 0.3309], ["As", 0.625, 0.125, 0.3309], ["As", 0.875, 0.375, 0.3309], ["As", 0.625, 0.625, 0.3309], ["As", 0.875, 0.875, 0.3309], ["In", 0.0, 0.0, 0.2836], ["In", 0.25, 0.25, 0.2836], ["In", 0.0, 0.5, 0.2836], ["In", 0.25, 0.75, 0.2836], ["In", 0.5, 0.0, 0.2836], ["In", 0.75, 0.25, 0.2836], ["In", 0.5, 0.5, 0.2836], ["In", 0.75, 0.75, 0.2836], ["As", 0.125, 0.375, 0.2364], ["As", 0.375, 0.125, 0.2364], ["As", 0.125, 0.875, 0.2364], ["As", 0.375, 0.625, 0.2364], ["As", 0.625, 0.375, 0.2364], ["As", 0.875, 0.125, 0.2364], ["As", 0.625, 0.875, 0.2364], ["As", 0.875, 0.625, 0.2364], ["In", 0.0, 0.25, 0.1891], ["In", 0.25, 0.0, 0.1891], ["In", 0.0, 0.75, 0.1891], ["In", 0.25, 0.5, 0.1891], ["In", 0.5, 0.25, 0.1891], ["In", 0.75, 0.0, 0.1891], ["In", 0.5, 0.75, 0.1891], ["In", 0.75, 0.5, 0.1891], ["As", 0.125, 0.125, 0.1418], ["As", 0.375, 0.375, 0.1418], ["As", 0.125, 0.625, 0.1418], ["As", 0.375, 0.875, 0.1418], ["As", 0.625, 0.125, 0.1418], ["As", 0.875, 0.375, 0.1418], ["As", 0.625, 0.625, 0.1418], ["As", 0.875, 0.875, 0.1418], ["In", 0.9962, 0.0004, 0.093], ["In", 0.2461, 0.2519, 0.0964], ["In", 0.0041, 0.4976, 0.0961], ["In", 0.2411, 0.7579, 0.0935], ["In", 0.4989, 0.0012, 0.0963], ["In", 0.7529, 0.2463, 0.0918], ["In", 0.5074, 0.4929, 0.0964], ["In", 0.7512, 0.7488, 0.0967], ["As", 0.117, 0.3684, 0.0474], ["As", 0.3669, 0.1225, 0.0523], ["As", 0.1087, 0.875, 0.0403], ["As", 0.3772, 0.6232, 0.0545], ["As", 0.6156, 0.3641, 0.0453], ["As", 0.88, 0.1219, 0.0409], ["As", 0.6266, 0.874, 0.0521], ["As", 0.8762, 0.622, 0.0503], ["In", 0.0097, 0.248, 0.9906], ["In", 0.2231, 0.0321, 0.0034], ["In", 0.9682, 0.7447, 0.9948], ["In", 0.2779, 0.4703, 0.0139], ["In", 0.4822, 0.2345, 0.9989], ["In", 0.7235, 0.0103, 0.0025], ["In", 0.5078, 0.7405, 0.0095], ["In", 0.7635, 0.482, 0.0078], ["Hf", 0.1548, 0.5362, 0.6506], ["O", 0.9013, 0.3985, 0.494], ["Ti", 0.1064, 0.1411, 0.719], ["Ti", 0.2143, 0.8454, 0.8496], ["O", 0.9455, 0.2329, 0.9286], ["Hf", 0.1955, 0.6411, 0.9148], ["O", 0.5695, 0.0393, 0.6578], ["O", 0.0056, 0.0828, 0.6122], ["Ti", 0.1282, 0.6903, 0.5586], ["Hf", 0.8314, 0.3735, 0.806], ["O", 0.5268, 0.5385, 0.9207], ["Hf", 0.3552, 0.687, 0.7132], ["Hf", 0.7006, 0.8899, 0.885], ["O", 0.9982, 0.0379, 0.7268], ["Hf", 0.3894, 0.4586, 0.9214], ["O", 0.8638, 0.8619, 0.8743], ["O", 0.8289, 0.6217, 0.6216], ["O", 0.2296, 0.3931, 0.6265], ["O", 0.3114, 0.2695, 0.5417], ["O", 0.348, 0.9268, 0.6], ["Ti", 0.8989, 0.9264, 0.7346], ["O", 0.5483, 0.4685, 0.6852], ["O", 0.065, 0.8124, 0.8657], ["O", 0.8113, 0.9978, 0.6845], ["Ti", 0.6037, 0.6842, 0.5433], ["O", 0.181, 0.8267, 0.5542], ["Hf", 0.8319, 0.4625, 0.6316], ["O", 0.668, 0.0369, 0.5171], ["Ti", 0.8044, 0.1462, 0.8425], ["Hf", 0.8031, 0.3271, 0.9269], ["O", 0.1709, 0.6654, 0.6926], ["O", 0.6667, 0.3166, 0.5357], ["O", 0.1679, 0.0571, 0.5109], ["O", 0.2574, 0.7248, 0.8232], ["O", 0.1346, 0.974, 0.8254], ["O", 0.219, 0.0408, 0.7483], ["O", 0.0815, 0.244, 0.5465], ["O", 0.2604, 0.7888, 0.9036], ["O", 0.2115, 0.4525, 0.8086], ["O", 0.9912, 0.4703, 0.6568], ["Ti", 0.9837, 0.3977, 0.7103], ["Hf", 0.5916, 0.825, 0.772], ["O", 0.8683, 0.3593, 0.9846], ["Hf", 0.2902, 0.2607, 0.6], ["O", 0.5856, 0.098, 0.9869], ["O", 0.175, 0.1831, 0.9771], ["O", 0.514, 0.1243, 0.8593], ["O", 0.474, 0.719, 0.5726], ["O", 0.1502, 0.3149, 0.9038], ["Ti", 0.97, 0.3514, 0.543], ["O", 0.238, 0.6196, 0.5951], ["Hf", 0.5857, 0.1019, 0.9222], ["Ti", 0.374, 0.8955, 0.9224], ["Ti", 0.9812, 0.9377, 0.8406], ["O", 0.1527, 0.6453, 0.5042], ["Hf", 0.367, 0.9588, 0.7444], ["O", 0.3845, 0.0805, 0.7974], ["O", 0.3778, 0.3245, 0.8886], ["O", 0.9148, 0.929, 0.7939], ["O", 0.0568, 0.6725, 0.6275], ["O", 0.4231, 0.8084, 0.9619], ["O", 0.3601, 0.3509, 0.7016], ["O", 0.4976, 0.7201, 0.7407], ["O", 0.3336, 0.9374, 0.8627], ["O", 0.6974, 0.9602, 0.941], ["O", 0.1899, 0.2401, 0.76], ["O", 0.8027, 0.2789, 0.8659], ["Ti", 0.4303, 0.2431, 0.8413], ["Hf", 0.9471, 0.7145, 0.8949], ["Hf", 0.1099, 0.4165, 0.8557], ["O", 0.0693, 0.7018, 0.9457], ["Ti", 0.6525, 0.3748, 0.702], ["Ti", 0.4169, 0.4324, 0.6598], ["O", 0.2108, 0.0855, 0.5865], ["O", 0.2955, 0.1673, 0.8581], ["O", 0.9201, 0.4296, 0.7599], ["O", 0.4667, 0.5239, 0.61], ["O", 0.5889, 0.1714, 0.59], ["Hf", 0.8834, 0.9866, 0.6291], ["O", 0.5723, 0.9302, 0.5846], ["O", 0.8597, 0.6299, 0.8551], ["O", 0.8578, 0.7296, 0.9454], ["O", 0.6356, 0.6452, 0.9845], ["Hf", 0.2812, 0.957, 0.543], ["O", 0.4112, 0.3377, 0.7936], ["O", 0.4743, 0.453, 0.5244], ["Hf", 0.2549, 0.0131, 0.6442], ["O", 0.0045, 0.2562, 0.7102], ["O", 0.3414, 0.8702, 0.4936], ["O", 0.9607, 0.0077, 0.5357], ["O", 0.4377, 0.8795, 0.7955], ["O", 0.5626, 0.3263, 0.8454], ["O", 0.7376, 0.8858, 0.7432], ["Hf", 0.2615, 0.3877, 0.7477], ["Ti", 0.5511, 0.4165, 0.8033], ["O", 0.1743, 0.1392, 0.6711], ["O", 0.2927, 0.8176, 0.7379], ["O", 0.3801, 0.9614, 0.6806], ["O", 0.5132, 0.9455, 0.9004], ["O", 0.136, 0.4426, 0.7126], ["O", 0.6232, 0.839, 0.6676], ["Ti", 0.385, 0.645, 0.6096], ["O", 0.5943, 0.6498, 0.4885], ["Ti", 0.0653, 0.1005, 0.5609], ["O", 0.6775, 0.2369, 0.9346], ["Hf", 0.4859, 0.8894, 0.6363], ["Hf", 0.564, 0.4209, 0.5713], ["O", 0.6942, 0.3701, 0.6158], ["O", 0.0969, 0.2302, 0.8333], ["O", 0.0435, 0.478, 0.5453], ["Ti", 0.5625, 0.0493, 0.555], ["O", 0.4865, 0.5467, 0.8206], ["Hf", 0.7947, 0.9417, 0.5379], ["O", 0.5446, 0.9616, 0.7359], ["O", 0.8055, 0.2116, 0.7928], ["O", 0.9593, 0.8422, 0.6448], ["Ti", 0.9166, 0.7317, 0.6054], ["Ti", 0.0785, 0.78, 0.677], ["O", 0.8302, 0.8623, 0.5909], ["Hf", 0.3274, 0.5772, 0.8148], ["O", 0.706, 0.7925, 0.5316], ["O", 0.6454, 0.3787, 0.7584], ["O", 0.8909, 0.346, 0.5931], ["O", 0.7089, 0.4789, 0.8248], ["O", 0.979, 0.7128, 0.555], ["O", 0.9819, 0.8119, 0.722], ["O", 0.4495, 0.3244, 0.616], ["O", 0.7831, 0.0708, 0.5904], ["O", 0.43, 0.041, 0.528], ["O", 0.2979, 0.5415, 0.8776], ["O", 0.1635, 0.8909, 0.6641], ["Ti", 0.4671, 0.9808, 0.8377], ["O", 0.8609, 0.2192, 0.532], ["O", 0.1347, 0.0947, 0.9034], ["Ti", 0.72, 0.6258, 0.8392], ["O", 0.3752, 0.1431, 0.6349], ["O", 0.9395, 0.0817, 0.858], ["O", 0.3835, 0.3732, 0.9765], ["O", 0.7476, 0.4879, 0.9364], ["O", 0.693, 0.7096, 0.7978], ["O", 0.8532, 0.8875, 0.4837], ["O", 0.6108, 0.9039, 0.8316], ["O", 0.2997, 0.0059, 0.9461], ["O", 0.8007, 0.4102, 0.6892], ["O", 0.4348, 0.1696, 0.939], ["Hf", 0.7568, 0.2372, 0.5785], ["Hf", 0.2139, 0.1194, 0.8056], ["Ti", 0.0434, 0.1885, 0.8847], ["O", 0.5935, 0.2466, 0.6841], ["O", 0.3259, 0.5539, 0.7531], ["Ti", 0.6537, 0.6058, 0.9324], ["O", 0.6532, 0.5608, 0.5661], ["O", 0.9565, 0.4028, 0.8441], ["O", 0.2709, 0.5486, 0.9558], ["O", 0.6676, 0.7109, 0.8885], ["Hf", 0.2718, 0.1901, 0.9204], ["O", 0.0758, 0.5689, 0.8822], ["Ti", 0.6612, 0.953, 0.6969], ["O", 0.7122, 0.0595, 0.8727], ["O", 0.41, 0.7442, 0.6538], ["O", 0.3283, 0.5563, 0.6666], ["Ti", 0.5221, 0.1761, 0.6422]]}, "structure_after_r2scan": {"lattice_angstrom": [[12.219, 0.0, 0.0], [0.0, 12.219, 0.0], [0.0, 0.0, 32.307]], "sites_fractional": [["In", 0.9892, 0.9873, 0.4664], ["In", 0.2314, 0.2228, 0.4906], ["In", 0.0291, 0.524, 0.4816], ["In", 0.2494, 0.7463, 0.4666], ["In", 0.464, 0.9753, 0.4637], ["In", 0.7704, 0.2921, 0.4784], ["In", 0.5077, 0.5112, 0.4668], ["In", 0.7443, 0.7557, 0.4642], ["As", 0.1334, 0.3706, 0.4346], ["As", 0.361, 0.1356, 0.4278], ["As", 0.1232, 0.8728, 0.4221], ["As", 0.3706, 0.6201, 0.4212], ["As", 0.6293, 0.3751, 0.4248], ["As", 0.873, 0.1386, 0.4277], ["As", 0.617, 0.8808, 0.4205], ["As", 0.8837, 0.6222, 0.4293], ["In", 0.0048, 0.2557, 0.3814], ["In", 0.2506, 0.0037, 0.378], ["In", 0.9953, 0.7466, 0.3778], ["In", 0.2431, 0.4891, 0.3792], ["In", 0.4986, 0.2483, 0.3793], ["In", 0.7558, 0.0095, 0.3793], ["In", 0.4972, 0.7475, 0.3766], ["In", 0.7551, 0.502, 0.3792], ["As", 0.125, 0.125, 0.3309], ["As", 0.375, 0.375, 0.3309], ["As", 0.125, 0.625, 0.3309], ["As", 0.375, 0.875, 0.3309], ["As", 0.625, 0.125, 0.3309], ["As", 0.875, 0.375, 0.3309], ["As", 0.625, 0.625, 0.3309], ["As", 0.875, 0.875, 0.3309], ["In", 0.0, 0.0, 0.2836], ["In", 0.25, 0.25, 0.2836], ["In", 0.0, 0.5, 0.2836], ["In", 0.25, 0.75, 0.2836], ["In", 0.5, 0.0, 0.2836], ["In", 0.75, 0.25, 0.2836], ["In", 0.5, 0.5, 0.2836], ["In", 0.75, 0.75, 0.2836], ["As", 0.125, 0.375, 0.2364], ["As", 0.375, 0.125, 0.2364], ["As", 0.125, 0.875, 0.2364], ["As", 0.375, 0.625, 0.2364], ["As", 0.625, 0.375, 0.2364], ["As", 0.875, 0.125, 0.2364], ["As", 0.625, 0.875, 0.2364], ["As", 0.875, 0.625, 0.2364], ["In", 0.0, 0.25, 0.1891], ["In", 0.25, 0.0, 0.1891], ["In", 0.0, 0.75, 0.1891], ["In", 0.25, 0.5, 0.1891], ["In", 0.5, 0.25, 0.1891], ["In", 0.75, 0.0, 0.1891], ["In", 0.5, 0.75, 0.1891], ["In", 0.75, 0.5, 0.1891], ["As", 0.125, 0.125, 0.1418], ["As", 0.375, 0.375, 0.1418], ["As", 0.125, 0.625, 0.1418], ["As", 0.375, 0.875, 0.1418], ["As", 0.625, 0.125, 0.1418], ["As", 0.875, 0.375, 0.1418], ["As", 0.625, 0.625, 0.1418], ["As", 0.875, 0.875, 0.1418], ["In", 0.9978, 0.9991, 0.092], ["In", 0.2477, 0.2505, 0.0958], ["In", 0.0058, 0.4962, 0.0952], ["In", 0.2446, 0.7553, 0.0934], ["In", 0.4997, 0.0007, 0.0958], ["In", 0.7546, 0.2451, 0.0914], ["In", 0.5084, 0.4933, 0.0953], ["In", 0.7527, 0.7473, 0.0955], ["As", 0.1187, 0.3654, 0.046], ["As", 0.3743, 0.1274, 0.0509], ["As", 0.1183, 0.876, 0.039], ["As", 0.3798, 0.6247, 0.0522], ["As", 0.6218, 0.3658, 0.0443], ["As", 0.8816, 0.1213, 0.0396], ["As", 0.6276, 0.875, 0.0509], ["As", 0.8835, 0.6249, 0.0485], ["In", 0.014, 0.2435, 0.9881], ["In", 0.2333, 0.0337, 0.0021], ["In", 0.9799, 0.75, 0.9938], ["In", 0.2791, 0.4698, 0.0129], ["In", 0.4887, 0.2396, 0.9962], ["In", 0.723, 0.0116, 0.0006], ["In", 0.5111, 0.7424, 0.007], ["In", 0.775, 0.4793, 0.0073], ["Hf", 0.1632, 0.5317, 0.6473], ["O", 0.9, 0.401, 0.4926], ["Ti", 0.1187, 0.1403, 0.7167], ["Ti", 0.2165, 0.8474, 0.8489], ["O", 0.9444, 0.223, 0.9267], ["Hf", 0.2011, 0.6383, 0.9118], ["O", 0.5772, 0.041, 0.6579], ["O", 0.0209, 0.0665, 0.6085], ["Ti", 0.1366, 0.6889, 0.559], ["Hf", 0.8339, 0.3742, 0.8029], ["O", 0.5417, 0.5348, 0.9204], ["Hf", 0.3646, 0.6841, 0.7112], ["Hf", 0.7008, 0.8944, 0.8836], ["O", 0.0084, 0.0369, 0.7201], ["Hf", 0.3977, 0.4656, 0.9219], ["O", 0.8631, 0.8743, 0.87], ["O", 0.8376, 0.6121, 0.616], ["O", 0.2245, 0.3885, 0.6234], ["O", 0.3156, 0.2707, 0.5418], ["O", 0.3573, 0.9289, 0.5991], ["Ti", 0.9101, 0.9261, 0.7306], ["O", 0.567, 0.4732, 0.6893], ["O", 0.0644, 0.8196, 0.8638], ["O", 0.8209, 0.9938, 0.6813], ["Ti", 0.6049, 0.6858, 0.5395], ["O", 0.1915, 0.8237, 0.5529], ["Hf", 0.8415, 0.4554, 0.6297], ["O", 0.6711, 0.0413, 0.5164], ["Ti", 0.8079, 0.1506, 0.8413], ["Hf", 0.8091, 0.3282, 0.9254], ["O", 0.1803, 0.6643, 0.6875], ["O", 0.6656, 0.315, 0.5335], ["O", 0.1772, 0.0506, 0.5097], ["O", 0.255, 0.7266, 0.822], ["O", 0.141, 0.9758, 0.8224], ["O", 0.2261, 0.0415, 0.7447], ["O", 0.0816, 0.2348, 0.5378], ["O", 0.2549, 0.7964, 0.9034], ["O", 0.2348, 0.445, 0.8087], ["O", 0.9995, 0.4684, 0.6551], ["Ti", 0.9931, 0.3982, 0.7091], ["Hf", 0.6015, 0.8209, 0.7704], ["O", 0.8779, 0.3578, 0.9824], ["Hf", 0.3, 0.2617, 0.6002], ["O", 0.5848, 0.0997, 0.984], ["O", 0.1803, 0.1815, 0.9746], ["O", 0.5215, 0.1305, 0.8547], ["O", 0.4751, 0.7157, 0.569], ["O", 0.1437, 0.3017, 0.9025], ["Ti", 0.9706, 0.3432, 0.5402], ["O", 0.2499, 0.614, 0.5934], ["Hf", 0.591, 0.1063, 0.9196], ["Ti", 0.3786, 0.8956, 0.9192], ["Ti", 0.9874, 0.9427, 0.8366], ["O", 0.1574, 0.6405, 0.5042], ["Hf", 0.3747, 0.9521, 0.7432], ["O", 0.3881, 0.0642, 0.7941], ["O", 0.3562, 0.338, 0.8893], ["O", 0.9242, 0.932, 0.7892], ["O", 0.0667, 0.6685, 0.6216], ["O", 0.4334, 0.8028, 0.9559], ["O", 0.3739, 0.3531, 0.7011], ["O", 0.5081, 0.7188, 0.7371], ["O", 0.3409, 0.9341, 0.8599], ["O", 0.6984, 0.968, 0.9388], ["O", 0.2038, 0.2421, 0.7585], ["O", 0.8058, 0.2856, 0.8635], ["Ti", 0.441, 0.257, 0.8469], ["Hf", 0.9423, 0.7406, 0.8964], ["Hf", 0.1194, 0.3974, 0.8508], ["O", 0.0637, 0.6931, 0.9403], ["Ti", 0.6657, 0.3743, 0.7065], ["Ti", 0.4409, 0.4351, 0.6613], ["O", 0.2227, 0.0872, 0.5843], ["O", 0.307, 0.1685, 0.8559], ["O", 0.9228, 0.4324, 0.7568], ["O", 0.489, 0.528, 0.6121], ["O", 0.5955, 0.1707, 0.5902], ["Hf", 0.8932, 0.9804, 0.6258], ["O", 0.5784, 0.9307, 0.5836], ["O", 0.8765, 0.6356, 0.8582], ["O", 0.8624, 0.7723, 0.9478], ["O", 0.6432, 0.6494, 0.9843], ["Hf", 0.2907, 0.9557, 0.5422], ["O", 0.4389, 0.33, 0.7962], ["O", 0.4737, 0.46, 0.5243], ["Hf", 0.2617, 0.0148, 0.6425], ["O", 0.016, 0.2578, 0.7098], ["O", 0.3485, 0.8684, 0.4921], ["O", 0.9651, 0.0076, 0.531], ["O", 0.4487, 0.8699, 0.794], ["O", 0.5602, 0.352, 0.8572], ["O", 0.7479, 0.8809, 0.7402], ["Hf", 0.2694, 0.3921, 0.7453], ["Ti", 0.5643, 0.4226, 0.8083], ["O", 0.1834, 0.1444, 0.6681], ["O", 0.2988, 0.8127, 0.7357], ["O", 0.3853, 0.9614, 0.6793], ["O", 0.5188, 0.9495, 0.8965], ["O", 0.1457, 0.4442, 0.7108], ["O", 0.6333, 0.839, 0.6645], ["Ti", 0.3959, 0.6424, 0.6087], ["O", 0.5924, 0.6549, 0.4844], ["Ti", 0.0744, 0.0927, 0.5565], ["O", 0.6832, 0.2406, 0.9337], ["Hf", 0.4929, 0.8915, 0.6362], ["Hf", 0.5712, 0.4248, 0.5691], ["O", 0.7016, 0.3725, 0.6115], ["O", 0.1047, 0.2206, 0.8313], ["O", 0.0444, 0.4695, 0.5441], ["Ti", 0.5658, 0.0506, 0.5544], ["O", 0.4938, 0.5512, 0.8147], ["Hf", 0.7978, 0.9427, 0.5353], ["O", 0.5531, 0.9556, 0.7341], ["O", 0.8112, 0.2109, 0.791], ["O", 0.9623, 0.8321, 0.6424], ["Ti", 0.9234, 0.7257, 0.6014], ["Ti", 0.0867, 0.7782, 0.6737], ["O", 0.8413, 0.8597, 0.5863], ["Hf", 0.3326, 0.5815, 0.8147], ["O", 0.7059, 0.7958, 0.5283], ["O", 0.6663, 0.3784, 0.7636], ["O", 0.8988, 0.3345, 0.592], ["O", 0.72, 0.4846, 0.8278], ["O", 0.9871, 0.7116, 0.5511], ["O", 0.9948, 0.812, 0.7194], ["O", 0.4573, 0.3285, 0.6161], ["O", 0.7941, 0.0697, 0.5884], ["O", 0.4357, 0.0409, 0.5258], ["O", 0.3351, 0.5715, 0.8786], ["O", 0.1682, 0.8906, 0.6593], ["Ti", 0.4747, 0.9803, 0.8345], ["O", 0.8586, 0.2195, 0.5283], ["O", 0.1406, 0.0848, 0.9014], ["Ti", 0.7374, 0.6311, 0.8405], ["O", 0.3865, 0.1427, 0.6343], ["O", 0.9424, 0.0833, 0.8543], ["O", 0.3942, 0.3809, 0.9774], ["O", 0.7616, 0.4932, 0.9365], ["O", 0.7067, 0.7107, 0.7981], ["O", 0.85, 0.8909, 0.4798], ["O", 0.6203, 0.9085, 0.8285], ["O", 0.3131, 0.0092, 0.9447], ["O", 0.8073, 0.4045, 0.6871], ["O", 0.4417, 0.1817, 0.9335], ["Hf", 0.7596, 0.2353, 0.5763], ["Hf", 0.2255, 0.1188, 0.8034], ["Ti", 0.0484, 0.1801, 0.884], ["O", 0.6039, 0.2524, 0.6844], ["O", 0.3305, 0.5567, 0.7519], ["Ti", 0.6621, 0.6069, 0.9327], ["O", 0.6599, 0.5622, 0.5594], ["O", 0.9666, 0.3984, 0.8377], ["O", 0.2699, 0.5447, 0.9539], ["O", 0.6798, 0.7136, 0.8885], ["Hf", 0.2746, 0.1884, 0.9182], ["O", 0.1126, 0.5454, 0.8767], ["Ti", 0.6719, 0.9496, 0.6955], ["O", 0.7144, 0.0644, 0.871], ["O", 0.4178, 0.7443, 0.6517], ["O", 0.3403, 0.5506, 0.6647], ["Ti", 0.5312, 0.1777, 0.6429]]}, "definitions": "The barrier for holes is the channel's valence edge less the insulator's, and that for electrons is the insulator's conduction edge less the channel's. By our own rule, the glass's valence edge passes over one filled level for every 20 anions, which in oxides usually puts it 0.2 to 0.7 eV under the highest, and with nitrogen can put it further. Its conduction edge passes over up to as many empty levels that are spread over fewer than ten atoms.", "run_times": ["r²SCAN and HSE06 on the channel's crystal in our DFT code (8 atoms): 52 s on 16 vCPUs (AMD EPYC).", "melt, quench and vibrations of the glass with PET-MAD, 6 runs (102 atoms): 2,140 to 2,190 s each on 4 vCPUs (AMD EPYC).", "r²SCAN relaxation of the glass in our DFT code, 6 runs (102 atoms): 198 to 529 s each on 16 vCPUs (AMD EPYC, Intel Xeon).", "levels of the glass in our DFT code, once with HSE06 and twice with dielectric-dependent PBE0, 6 runs (102 atoms): 435 to 1,007 s each on 16 vCPUs (AMD EPYC, Intel Xeon).", "melt and quench of the insulator on the channel with PET-MAD, 10 runs (250 atoms): 838 to 1,617 s each on 16 vCPUs (AMD EPYC, Intel Xeon).", "r²SCAN relaxation of the stack in our DFT code, 10 runs (250 atoms): 435 to 1,362 s each on 16 vCPUs (AMD EPYC, Intel Xeon)."]}